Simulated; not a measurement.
{"formula": "Y3MnAlS7", "space_group": "P6_3", "property": "surface energy and band edges", "of": {"face": "(1 0 -1 1)", "terminations": ["half a plane of S, with S at 0.17 Å and Mn at 0.64 Å beneath it as cut", "AlS, with half a plane of S at 0.29 Å and S at 0.39 Å beneath it as cut"]}, "method": {"name": "r²SCAN on a slab", "program": "dft"}, "notes": ["The cut isn't flat, but goes round some atoms.", "The cut breaks 7.9 Y–S (2.79 to 2.99 Å), 3.0 Mn–S (2.50 to 2.61 Å), 2.0 Al–S (2.23 Å), 2.0 Y–Mn (3.39 Å) and 1.0 Mn–Mn (3.07 Å) bonds per nm², for the two new faces together.", "The Y–Mn pairs were taken for bonds by their distances alone. Here those atoms are at most weakly bonded to each other, so those pairs are better read as contacts.", "The slab's two sides differ, so its energy and stress are their means, and any pair of numbers is in the order of the terminations.", "The slab is bare and stoichiometric. A learned potential (PET-OMat) chose its cut.", "The remaining notes are on the crystal's structure and ground state.", "r²SCAN can choose the wrong magnetic order, or give one to a crystal that really has none."], "caution": "Some of these results are doubtful; see the notes after them.", "values": {"mean_surface_energy_J_per_m2": null, "ionisation_energy_eV": null, "electron_affinity_eV": null}, "structure": {"cell": {"a": 9.683, "c": 6.148}, "sites": [["Y", "6c", 0.1514, 0.3799, 0], ["Mn", "2a", 0, 0, 0.3217], ["Al", "2b", "1/3", "2/3", 0.4241], ["S", "2b", "1/3", "2/3", 0.7875], ["S", "6c", 0.0934, 0.5733, 0.2679], ["S", "6c", 0.1043, 0.2425, 0.5876]], "relaxed_in": "r²SCAN", "starting_structure": "a calculated one from the Materials Project", "slab": {"atoms": 120, "thickness_A": 24.8, "surface_cell": {"a": 9.68, "b": 11.47, "gamma": 65.0}}}, "ground_state": {"method": "r²SCAN", "program": "dft", "energy_above_hull_meV_per_atom": 12, "magnetic_order": "antiferromagnetic"}, "notes_on_the_results": {"notes": ["As cut, the slab has an electric field inside, from a polar cut or from charge that passes between its sides, and it wasn't relaxed. Another termination of this face needn't have one. Such a field tilts a slab's levels, and makes its energy depend on its thickness. So its figures are unreliable, and none is given as a value.", "The remaining notes are on the crystal's structure and ground state.", "Without a U, the gap in r²SCAN of a compound with moments on an open d shell can be several times too narrow."], "on_the_method": {"known_error": "None applies, since it gives no value."}}, "run_times": {"this_property": ["The learned potential PET-OMat, first guess at the structure, which DFT may not use (24 atoms): 9 s on 4 vCPUs (AMD EPYC).", "The learned potential PET-OMat, screening and relaxations of candidate slabs, 5 runs: from 90 s (at most 96 atoms, 1 face) to 6.6 min (at most 96 atoms, 12 faces) on 16 vCPUs, summing to 16 min.", "r²SCAN relaxation in a fixed cell, 4 runs (spin-polarised, cell with vacuum): from 68 s (48 atoms, 6 k-points, 6 steps) to 4.9 min (144 atoms, 3 k-points, 7 steps) on 16 vCPUs (AMD EPYC), summing to 12 min.", "r²SCAN single point, 14 runs (spin-polarised): from 19 s (24 atoms, 36 k-points) to 7.8 min (120 atoms, 6 k-points, cell with vacuum) on 16 vCPUs (AMD EPYC), summing to 28 min.", "r²SCAN single point, 2 runs (120 atoms, 30 k-points, spin-polarised, cell with vacuum): 11 to 32 min each on 32 vCPUs.", "r²SCAN single point with band energies, 3 runs (spin-polarised): from 19 s (24 atoms, 36 k-points, bands at 1 k-point) to 8.9 min (144 atoms, 4 k-points, bands at 11 k-points, cell with vacuum) on 16 vCPUs (AMD EPYC), summing to 14 min.", "HSE06 single point with band energies (24 atoms, 36 k-points, bands at 3 k-points, spin-polarised): 2.5 min on 16 vCPUs (AMD EPYC).", "HSE06 single point (96 atoms, 2 k-points, spin-polarised, cell with vacuum): 64 min on 32 vCPUs (Intel Xeon).", "HSE06 single point (48 atoms, 4 k-points, spin-polarised, cell with vacuum): 54 min on 16 vCPUs (AMD EPYC).", "Together these used 91 vCPU-hours.", "These runs were for 5 cuts of its faces together."]}}